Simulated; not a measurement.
{"formula": "Ba4As2O", "space_group": "I4/mmm", "property": "quasiparticle band gap", "method": {"name": "G₀W₀ from r²SCAN, without phonons or spin–orbit coupling, but for the values that name the coupling", "program": "dft", "known_error": "In our tests on 25 oxides such as SnO₂, CaO and LaAlO₃, G₀W₀ from r²SCAN missed 12 measured band gaps by 0.4 eV on average, either way, and lay 0.3 above 13 edges of absorption."}, "notes": ["For the gap with spin–orbit coupling, each band edge is moved as the coupling moves it in r²SCAN.", "The DFT code gives the quasiparticle levels, and our own scripts extrapolate them in plane waves and k-points and interpolate them onto a denser mesh of k-points.", "Coordinates of k are in the reciprocal axes of the conventional cell."], "values": {"band_gap_eV": 1.62, "gap_type": "direct", "valence_top_at": "zone-boundary point k = (0, 0, 1)", "conduction_bottom_at": "zone-boundary point k = (0, 0, 1)", "least_direct_gap_eV": 1.62, "numerical_error_eV": 0.07, "quasiparticle_weight_at_valence_top": 0.75, "quasiparticle_weight_at_conduction_bottom": 0.77, "gap_between_the_same_states_in_r²SCAN_eV": 0.96, "gap_between_the_same_states_with_bare_exchange_eV": 5.9, "band_gap_with_spin_orbit_eV": 1.54, "least_direct_gap_with_spin_orbit_eV": 1.54}, "structure": {"cell": {"a": 5.135, "c": 17.232}, "sites": [["Ba", "4c", 0, 0.5, 0], ["Ba", "4e", 0, 0, 0.1751], ["As", "4e", 0, 0, 0.3641], ["O", "2a", 0, 0, 0]], "relaxed_in": "r²SCAN+rVV10", "starting_structure": "a calculated one from the Materials Project"}, "ground_state": {"method": "r²SCAN+rVV10", "program": "dft", "energy_above_hull_meV_per_atom": 0, "band_gap_eV": 0.93, "magnetic_order": "none"}, "notes_on_the_results": {"notes": ["G₀W₀ starts from r²SCAN without rVV10, whose gap on this structure is 0.96 eV.", "On 75 k-points, with the screening and the empty bands cut off at 100 eV, G₀W₀'s gap is an unconverged 1.40 eV. Extrapolating the mesh, from 32 and 75 points, changes that by +0.05 eV. Extrapolating the basis, by runs with harder PAW files and cutoffs of up to 260 eV on a coarser mesh, and by a remainder that is fitted to higher cutoffs in small cells, changes it by +0.17 eV. The numerical error is about ±0.07 eV, mostly from the basis."]}, "run_times": {"this_property": ["G₀W₀@r²SCAN quasiparticle energies with their ground state, 3 runs (7 atoms): from 24 s (16 k-points, 554 bands, 100 eV screening cutoff) to 42 s (16 k-points, 593 bands, 105 eV screening cutoff) on 4 vCPUs (AMD EPYC), summing to 97 s.", "G₀W₀@r²SCAN quasiparticle energies with their ground state, 3 runs (7 atoms): from 29 s (75 k-points, 554 bands, 100 eV screening cutoff) to 2.3 min (16 k-points, 2,201 bands, 260 eV screening cutoff) on 16 vCPUs (AMD EPYC), summing to 3.6 min.", "r²SCAN+rVV10 single point with band energies (7 atoms, 100 k-points, bands at 11 k-points): 6 s on 4 vCPUs (AMD EPYC).", "r²SCAN single point, 2 runs (7 atoms): 7 s (75 k-points) and 12 s (200 k-points) on 4 vCPUs (AMD EPYC).", "r²SCAN single point with band energies, 2 runs (7 atoms, 100 k-points): 8 s (bands at 3 k-points) and 15 s (bands at 60 k-points) on 4 vCPUs (AMD EPYC).", "r²SCAN+SOC single point with band energies (7 atoms, 64 k-points, with a search for the band edges over many further k-points): 9 s on 16 vCPUs (AMD EPYC).", "Together these used 70 vCPU-minutes."]}}